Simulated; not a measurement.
{"formula": "Mg2Ga2Al3", "space_group": "Cmmm", "property": "relaxed structure and formation energy", "method": {"name": "r²SCAN", "program": "dft", "known_error": "On alloys and other crystals with few anions or none in our tests, it missed measured formation enthalpies by 0.05 eV per atom and volumes by 1.5% on average. Its competing phases and elements may have used any of our builds. Put on one zero, their energies agreed within 0.13 meV per atom in nine of ten, but about one magnetic run in fifty ended in another state."}, "notes": ["A learned potential took the relaxation's first steps, and DFT finished it. No distortion of lower symmetry was looked for, except any that an order of spins or orbitals brings, so the crystal may be unstable against one.", "The hull is built from a list of measured and predicted phases of these elements, in the same method. Most of those were relaxed by a learned potential and then loosely by DFT, which in a few left the potential's cell as it was.", "The states at the Fermi level are averaged over about 0.1 eV.", "A label such as Al1 counts that element's sites, in the structure's order.", "The formation energy is relative to hcp Mg, α-Ga and fcc Al.", "Our list of phases has no other structure of this formula, so none was compared."], "values": {"formation_energy_eV_per_atom": -0.029, "energy_above_hull_meV_per_atom": 73, "cohesive_energy_eV_per_atom": 2.87, "band_gap_eV": 0.0, "states_at_fermi_level_per_eV_per_atom": 0.34, "unenhanced_sommerfeld_coefficient_mJ_per_K2_per_mol_of_atoms": 0.8, "density_g_per_cm3": 3.63, "volume_Å3_per_atom": 17.59, "magnetic_order": "none", "dimensions_of_bonding": 3, "is_polar": false, "nearest_neighbours_Å": {"Ga–Ga": 2.61, "Al–Al": 2.72, "Mg–Ga": 2.82}, "neighbours": {"Mg": "6 Ga (4 at 2.82 and 2 at 3.19 Å), 5 Al (1 at 2.95 and 4 at 3.01 Å) and 2 Mg at 3.01 Å", "Ga": "4 Ga (2 at 2.61 and 2 at 3.01 Å), 1 Al at 2.80 Å and 6 Mg (4 at 2.82 and 2 at 3.19 Å)", "Al1": "10 Al (8 at 2.89 and 2 at 3.01 Å) and 2 Mg at 2.95 Å [cuboctahedron]", "Al2": "7 Al (1 at 2.72, 4 at 2.89 and 2 at 3.01 Å), 1 Ga at 2.80 Å and 4 Mg at 3.01 Å [cuboctahedron]"}, "lowest_mixture_of_other_formulas": [{"formula": "MgGaAl", "space_group": "Pnma", "share_of_atoms": 0.857, "formation_energy_eV_per_atom": -0.119, "structure_is_from": "Alexandria"}, {"formula": "Al", "share_of_atoms": 0.143}], "energy_above_that_mixture_meV_per_atom": 73}, "structure": {"cell": {"a": 4.117, "b": 19.847, "c": 3.014}, "sites": [["Mg", "4i", 0, 0.1487, 0], ["Ga", "4j", 0, 0.2905, 0.5], ["Al", "2a", 0, 0, 0], ["Al", "4j", 0, 0.4315, 0.5]], "relaxed_in": "r²SCAN", "before_relaxation": {"source": "a calculated one from the Alexandria database", "space_group": "Cmmm", "cell": {"a": 4.318, "b": 20.104, "c": 2.928}, "sites": [["Mg", "4i", 0, 0.1489, 0], ["Ga", "4j", 0, 0.29, 0.5], ["Al", "2a", 0, 0, 0], ["Al", "4j", 0, 0.4308, 0.5]]}}, "notes_on_the_results": {"notes": ["No moments survive from a start with parallel spins."]}, "run_times": {"relaxation_and_ground_state": ["The learned potential PET-MAD, first guess at the structure, which DFT may not use (7 atoms): 18 s on 4 vCPUs (AMD EPYC).", "r²SCAN single point, 4 runs (7 atoms): from 14 s (80 k-points, spin-polarised) to 18 s (720 k-points) on 4 vCPUs (Intel Xeon), summing to 61 s.", "r²SCAN relaxation, 2 runs (7 atoms, 6 steps): 6 s (720 k-points) and 11 s (320 k-points) on 16 vCPUs.", "r²SCAN single point with band energies (7 atoms, 352 k-points, bands at 316 k-points): 8 s on 16 vCPUs (Intel Xeon).", "Together these used 12 vCPU-minutes."]}}